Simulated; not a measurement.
{"material": "amorphous SiO₂/largely crystalline HfO₂ with an oxide layer of 75% Sr and 25% Ta", "family": "dipole layers between amorphous silica and largely crystalline hafnia", "design": {"dopant": "Sr", "codopant": "Ta", "share": 25}, "added_cations_1e14_per_cm2": {"Sr": 5.44, "Ta": 1.81}, "method": "Learned potentials made this structure. NEP89 quenched the two films, and PET-MAD relaxed them, and then, with every mass set to 25 u, melted the middle of the stack at 5000 K, held it at 3200 K for 4.5 ps, cooled it to 1400 K in 9 ps and then to 100 K, and relaxed it. r²SCAN at 500 eV (PAW, Γ point, dipole correction) then relaxed it for up to 12 steps, towards 0.12 eV/Å. Atoms tagged 0 stayed where the potentials put them, and those tagged 2 moved as one body. The undoped stacks' and crystalline oxides' values were calculated beforehand in the DFT code, with the same PAW files. A threshold shift is the vacuum step of a blank, which is the same stack with a layer of HfO₂, less this stack's.", "check_against_measurements": "This method missed its check: for six elements, differences between mean shifts were 0.32 V off, where 0.25 was allowed and predicting no change gives 0.44. That supports a large change's direction, and not its size. The other quantities are unchecked. Measured with Sr alone, in other stacks: the most negative of five caps of unknown dose (Kirsch et al., Applied Physics Letters, 2008), whose shifts were 0.25 to 0.6 V in size (Sivasubramani et al., VLSI Symposium 2007).", "limits": "There is no silicon channel, gate metal or fixed charge, and the layer was put at the interface by hand. The potentials have no explicit long-range electrostatics. PET-MAD's energies favour large dipoles more than r²SCAN's do, so it probably exaggerates differences between layers. The slab's free faces can set its gap. The melt's height is fixed by an assumed volume for each oxide, which the added thickness mostly repeats.", "note": "This is one small glass. Its step scatters from glass to glass by 0.6 to 1.2 V, depending on the layer, so only the mean of many is a prediction. A state's shares are as the DFT code divides it among the atoms, and another division would give other shares.", "zero_of_the_shifts": "The blank only adds HfO₂ to HfO₂, which should shift nothing, yet its vacuum step lies 0.26 ± 0.05 V from that of the stack with no layer, for an unknown cause. So the zero of these shifts is unsure by about that much, and those from the blank were mostly more negative than the measured ones.", "threshold_shift_of_all_cells_V": {"mean": -0.908, "standard_error": 0.078, "cells": 128, "mean_from_the_stack_with_no_layer": -0.643}, "r2SCAN": {"vacuum_step_hafnia_less_silica_eV": -0.349, "slab_gap_eV": 3.594, "highest_filled_state_shares": {"O": 0.95, "Si": 0.02, "Hf": 0.01, "Ta": 0.0, "Sr": 0.01}, "lowest_empty_state_shares": {"O": 0.38, "Si": 0.01, "Hf": 0.03, "Ta": 0.56, "Sr": 0.02}, "threshold_shift_V": -0.658, "largest_force_left_eV_per_angstrom": 0.079, "dopants": {"Sr": {"effective_coordination_number": 4.64, "oxygen_bond_angstrom": 2.5, "share_of_its_oxygens_on_Si": 0.52, "share_of_its_oxygens_on_Hf": 0.35}, "Ta": {"effective_coordination_number": 4.82, "oxygen_bond_angstrom": 1.925, "share_of_its_oxygens_on_Si": 0.25, "share_of_its_oxygens_on_Hf": 0.38}}, "Si_O_Si_bridges": 44, "oxygens_on_one_Si": 8, "O_O_bonds": 0}, "structure_from_the_learned_potentials": {"cell_angstrom": [10.5, 10.5, 29.0], "elements": "O Si O Si O O O O O O Si O Si O O O O Si O Si O O O Si O O Si O O O O Si Si Si O O Si O Si O O O O O O O Si Si Si O Si O Si Si O Si O O O O Si O Si Si O O O O O O Si O O Hf O O Hf Hf Hf Hf O Hf O O Hf O Hf Hf Hf Hf O Hf O O O Hf O O Hf Hf O O O O O O O O O O O Hf Hf O O O O O Hf O Hf Hf O Hf Hf O O O Hf O O O O O O O Hf O O O O O O O O Ta O O Sr O Sr O O O Ta Sr O O Sr Sr O O Sr", "tags": "0111001110100100101001000110011000001110001100011101000001111011111110112112122221121222211112211221122221221212112122212112111222211211111212111111111111111111111", "positions_angstrom": [[3.092, 1.121, 7.484], [2.417, 9.804, 11.156], [5.276, 5.952, 9.764], [7.013, 8.85, 11.051], [2.183, 6.984, 5.693], [3.866, 6.94, 7.733], [1.719, 2.272, 9.422], [9.723, 8.668, 8.815], [5.479, 1.926, 12.577], [9.058, 6.115, 8.402], [5.269, 0.324, 12.392], [5.565, 9.463, 7.326], [1.804, 0.98, 8.449], [2.437, 8.152, 11.187], [3.583, 2.873, 5.67], [0.832, 9.074, 6.331], [10.475, 4.249, 9.374], [8.568, 6.41, 6.892], [2.007, 10.255, 9.563], [7.041, 9.083, 7.887], [3.903, 4.361, 7.967], [1.259, 10.376, 12.081], [1.005, 6.893, 8.004], [4.42, 4.039, 6.453], [9.868, 6.897, 6.002], [6.319, 5.306, 12.1], [1.367, 4.159, 13.163], [9.535, 0.22, 5.323], [8.294, 2.97, 7.952], [7.842, 3.427, 12.719], [6.618, 10.307, 11.617], [8.001, 0.454, 5.856], [0.483, 0.132, 6.058], [3.167, 1.306, 5.879], [6.786, 10.088, 5.118], [8.024, 4.979, 6.269], [5.347, 6.326, 11.337], [8.758, 5.934, 12.35], [7.806, 4.738, 11.8], [7.524, 7.674, 7.134], [7.779, 2.079, 5.677], [0.487, 0.898, 7.505], [6.967, 8.968, 9.468], [10.439, 6.901, 10.594], [7.997, 10.326, 7.385], [5.934, 3.531, 6.659], [3.774, 6.914, 6.089], [8.983, 3.539, 9.307], [6.594, 2.708, 13.533], [3.918, 10.365, 11.618], [7.532, 3.424, 6.601], [5.961, 7.793, 11.605], [3.947, 5.738, 8.84], [5.308, 9.598, 5.729], [4.627, 8.132, 5.377], [0.841, 7.464, 6.48], [4.285, 0.281, 5.311], [0.101, 4.266, 14.162], [8.506, 8.473, 11.55], [9.624, 2.23, 10.171], [0.618, 3.044, 10.288], [4.343, 5.45, 5.625], [10.203, 7.179, 8.989], [9.638, 7.289, 11.974], [7.941, 4.335, 10.25], [3.971, 6.31, 12.136], [5.902, 3.716, 14.538], [2.719, 5.793, 9.938], [1.052, 3.27, 11.792], [1.712, 0.873, 5.246], [2.522, 6.527, 11.398], [1.553, 5.723, 12.44], [3.705, 3.086, 21.875], [6.366, 8.391, 18.674], [6.037, 1.079, 16.465], [8.906, 8.333, 23.83], [1.401, 8.231, 18.173], [10.202, 3.081, 23.458], [2.291, 8.334, 22.357], [4.954, 3.082, 23.46], [6.426, 10.082, 22.068], [6.438, 1.271, 18.593], [7.49, 4.885, 16.653], [8.955, 6.581, 21.872], [9.183, 9.986, 19.728], [8.905, 1.335, 23.83], [10.202, 6.581, 23.458], [10.204, 10.081, 23.459], [7.539, 1.332, 22.354], [1.286, 4.871, 18.707], [2.56, 8.31, 20.113], [3.94, 3.073, 19.758], [5.055, 4.775, 19.968], [8.954, 10.081, 21.872], [3.656, 8.335, 23.833], [6.572, 4.673, 18.35], [10.125, 9.359, 17.718], [3.656, 4.838, 23.834], [2.29, 4.835, 22.358], [4.01, 6.531, 19.761], [5.028, 8.284, 20.134], [0.847, 4.832, 23.88], [3.656, 1.335, 23.832], [8.906, 4.834, 23.831], [1.177, 6.584, 22.069], [8.135, 7.325, 18.078], [8.956, 3.082, 21.872], [6.099, 8.331, 23.878], [10.371, 8.334, 19.955], [6.428, 3.081, 22.069], [2.296, 10.168, 18.284], [4.954, 10.081, 23.459], [1.337, 1.509, 18.144], [5.174, 10.025, 18.329], [6.098, 1.332, 23.881], [9.099, 7.277, 15.473], [1.177, 3.082, 22.071], [1.177, 10.084, 22.07], [7.54, 4.832, 22.354], [7.821, 1.278, 20.244], [2.289, 1.333, 22.358], [9.274, 6.645, 19.736], [7.756, 8.346, 20.262], [7.539, 8.332, 22.355], [3.734, 10.083, 19.771], [2.554, 4.79, 20.265], [7.857, 2.807, 18.237], [3.705, 10.083, 21.874], [4.953, 6.581, 23.458], [6.426, 6.582, 22.067], [3.706, 6.585, 21.874], [7.844, 4.893, 19.962], [10.276, 1.199, 19.465], [0.848, 8.332, 23.882], [5.297, 3.056, 18.093], [2.534, 1.412, 20.176], [9.198, 3.038, 19.702], [8.692, 10.145, 15.43], [10.343, 4.849, 20.116], [0.848, 1.331, 23.882], [2.612, 3.185, 18.116], [6.098, 4.831, 23.88], [5.054, 1.362, 20.036], [7.74, 10.062, 18.25], [0.131, 6.457, 18.114], [8.721, 8.564, 16.681], [10.474, 7.916, 13.142], [2.677, 3.776, 13.966], [9.88, 10.306, 10.39], [5.41, 10.17, 13.905], [9.237, 3.082, 15.922], [2.66, 6.435, 18.231], [6.72, 8.684, 16.181], [0.033, 3.332, 18.08], [6.774, 10.467, 15.256], [3.926, 2.893, 15.752], [7.461, 1.521, 14.257], [1.009, 1.395, 16.245], [0.737, 10.058, 14.629], [6.901, 6.097, 14.86], [5.554, 6.562, 18.232], [1.568, 8.325, 16.209], [0.817, 6.511, 14.919]]}, "structure_after_r2SCAN": {"cell_angstrom": [10.5, 10.5, 29.0], "elements": "O Si O Si O O O O O O Si O Si O O O O Si O Si O O O Si O O Si O O O O Si Si Si O O Si O Si O O O O O O O Si Si Si O Si O Si Si O Si O O O O Si O Si Si O O O O O O Si O O Hf O O Hf Hf Hf Hf O Hf O O Hf O Hf Hf Hf Hf O Hf O O O Hf O O Hf Hf O O O O O O O O O O O Hf Hf O O O O O Hf O Hf Hf O Hf Hf O O O Hf O O O O O O O Hf O O O O O O O O Ta O O Sr O Sr O O O Ta Sr O O Sr Sr O O Sr", "tags": "0111001110100100101001000110011000001110001100011101000001111011111110112112122221121222211112211221122221221212112122212112111222211211111212111111111111111111111", "positions_angstrom": [[3.092, 1.121, 7.484], [2.38, 9.739, 11.036], [5.273, 5.961, 9.757], [6.994, 8.8, 11.028], [2.183, 6.984, 5.693], [3.866, 6.94, 7.733], [1.748, 2.269, 9.4], [9.703, 8.666, 8.778], [5.397, 1.914, 12.289], [9.058, 6.115, 8.402], [5.187, 0.312, 12.16], [5.565, 9.463, 7.326], [1.804, 0.98, 8.449], [2.421, 8.096, 11.112], [3.583, 2.873, 5.67], [0.832, 9.074, 6.331], [10.472, 4.236, 9.35], [8.568, 6.41, 6.892], [1.939, 10.196, 9.469], [7.041, 9.083, 7.887], [3.903, 4.361, 7.967], [1.236, 10.322, 11.97], [1.005, 6.893, 8.004], [4.42, 4.039, 6.453], [9.868, 6.897, 6.002], [6.295, 5.282, 12.081], [1.311, 4.109, 13.095], [9.535, 0.22, 5.323], [8.294, 2.97, 7.952], [7.761, 3.374, 12.7], [6.601, 10.281, 11.512], [8.001, 0.454, 5.856], [0.483, 0.132, 6.058], [3.167, 1.306, 5.879], [6.786, 10.088, 5.118], [8.024, 4.979, 6.269], [5.321, 6.308, 11.336], [8.767, 5.871, 12.26], [7.778, 4.692, 11.789], [7.524, 7.674, 7.134], [7.779, 2.079, 5.677], [0.487, 0.898, 7.505], [6.943, 8.87, 9.446], [10.44, 6.9, 10.558], [7.997, 10.326, 7.385], [5.934, 3.531, 6.659], [3.774, 6.914, 6.089], [8.98, 3.526, 9.307], [6.436, 2.628, 13.373], [3.891, 10.34, 11.322], [7.532, 3.424, 6.601], [5.938, 7.77, 11.621], [3.947, 5.738, 8.84], [5.308, 9.598, 5.729], [4.627, 8.132, 5.377], [0.841, 7.464, 6.48], [4.285, 0.281, 5.311], [-0.018, 4.121, 13.999], [8.486, 8.431, 11.518], [9.634, 2.215, 10.15], [0.629, 3.028, 10.245], [4.343, 5.45, 5.625], [10.197, 7.185, 8.971], [9.612, 7.241, 11.929], [7.909, 4.282, 10.236], [3.939, 6.278, 12.123], [5.667, 3.582, 14.363], [2.713, 5.744, 9.917], [1.103, 3.205, 11.731], [1.712, 0.873, 5.246], [2.49, 6.478, 11.374], [1.497, 5.67, 12.378], [3.36, 2.87, 21.577], [6.038, 8.177, 18.363], [5.762, 0.917, 16.214], [8.56, 8.116, 23.532], [1.093, 8.034, 17.953], [9.857, 2.865, 23.16], [1.946, 8.118, 22.059], [4.609, 2.866, 23.162], [6.081, 9.866, 21.77], [6.127, 1.06, 18.335], [7.245, 4.691, 16.442], [8.61, 6.365, 21.574], [8.85, 9.774, 19.453], [8.56, 1.118, 23.532], [9.857, 6.365, 23.16], [9.858, 9.865, 23.161], [7.194, 1.116, 22.056], [0.963, 4.662, 18.414], [2.234, 8.091, 19.818], [3.614, 2.866, 19.483], [4.741, 4.573, 19.685], [8.609, 9.864, 21.575], [3.311, 8.118, 23.535], [6.273, 4.445, 18.097], [9.824, 9.164, 17.464], [3.311, 4.622, 23.536], [1.945, 4.619, 22.06], [3.689, 6.312, 19.462], [4.697, 8.068, 19.816], [0.501, 4.616, 23.582], [3.311, 1.119, 23.534], [8.561, 4.617, 23.533], [0.832, 6.368, 21.771], [7.816, 7.131, 17.778], [8.611, 2.866, 21.574], [5.754, 8.115, 23.58], [10.038, 8.111, 19.681], [6.082, 2.865, 21.771], [1.985, 9.974, 18.031], [4.608, 9.865, 23.161], [1.013, 1.308, 17.902], [4.862, 9.826, 18.037], [5.753, 1.115, 23.583], [8.772, 7.088, 15.19], [0.832, 2.866, 21.773], [0.832, 9.868, 21.772], [7.195, 4.616, 22.056], [7.492, 1.047, 19.954], [1.944, 1.117, 22.06], [8.943, 6.437, 19.441], [7.417, 8.136, 19.958], [7.194, 8.116, 22.057], [3.429, 9.883, 19.484], [2.23, 4.581, 19.965], [7.541, 2.6, 17.982], [3.36, 9.867, 21.576], [4.608, 6.365, 23.16], [6.081, 6.365, 21.77], [3.36, 6.369, 21.576], [7.525, 4.687, 19.697], [9.946, 0.986, 19.208], [0.503, 8.116, 23.584], [4.989, 2.841, 17.837], [2.203, 1.22, 19.884], [8.885, 2.826, 19.432], [8.426, 9.951, 15.167], [10.025, 4.656, 19.82], [0.503, 1.115, 23.584], [2.3, 2.974, 17.833], [5.753, 4.615, 23.582], [4.724, 1.147, 19.762], [7.433, 9.855, 17.945], [-0.187, 6.255, 17.798], [8.433, 8.379, 16.409], [10.45, 7.855, 13.094], [2.596, 3.793, 13.948], [9.835, 10.296, 10.363], [5.158, 10.14, 13.655], [9.0, 2.899, 15.647], [2.341, 6.218, 17.931], [6.42, 8.514, 15.89], [-0.282, 3.112, 17.828], [6.525, 10.315, 15.015], [3.741, 2.665, 15.607], [7.252, 1.396, 14.069], [0.686, 1.23, 16.004], [0.588, 9.887, 14.448], [6.441, 5.993, 14.811], [5.235, 6.338, 17.9], [1.334, 8.177, 16.013], [0.532, 6.33, 14.888]]}, "run_times": ["melt and quench of 2 cells with the learned potential PET-MAD, 64 runs (163 atoms): 2,571 to 5,003 s each on 4 vCPUs (AMD EPYC, Intel Xeon).", "r²SCAN relaxation, 128 runs (163 atoms): 130 to 856 s each on 16 vCPUs (AMD EPYC, Intel Xeon).", "HSE06 single point, 4 runs (163 atoms): 419 to 709 s each on 16 vCPUs (AMD EPYC, Intel Xeon)."]}